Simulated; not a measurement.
{"formula": "BiPO4", "space_group": "P2_1/m", "property": "orbital make-up of the electronic states", "method": {"name": "r²SCAN, with Löwdin's projections of the states", "program": "our DFT code", "known_error": "In our tests on 61 crystals, our DFT code and VASP agreed within 0.05 eV on a centre and 1 point on a share nine times in ten, but another choice of orbitals often changes a share by 10 to 60% of itself, and typically moves a centre by 0.1 eV, or by 0.3 for an early metal's d and 0.7 for a metal's p."}, "notes": ["Our DFT code projects the states on free atoms' orbitals, made orthogonal by Löwdin's method, and our own script averages over energy, so counts and shares are approximate.", "A shell's centre is the mean energy of the middle 80% of its filled states, over all its element's atoms, and its marks are the means around their 10% and 90% points. Its count includes its share of the bonds, so a formally empty shell has one too.", "What a shell has below the lowest energy that is counted, as in the 2s bands of N, O and F, is left out, so its count can be short.", "Energies are from the valence-band top, and states are counted down to −12 eV, or −17 for Bi 6s. A shell may have gaps between its marks, so its centre is a mean and needn't be a level. Weight in a distant band can pull a mark far out, and the centre too.", "The shares of the highest filled and the lowest empty state are means over any states that are degenerate with them. Those within 0.3 eV can differ, since a flatter band nearby can outweigh that state.", "The rest of the states lies in shells that aren't named, such as most elements' outer s, or in no orbital, as between the atoms.", "These states are calculated without spin–orbit coupling, which would split Bi 6p.", "The remaining notes are on the crystal's structure and ground state.", "With spin–orbit coupling a gap in r²SCAN is usually too narrow, so it needn't be nearer the real one than the gap without."], "caution": "The crystal's structure or ground state is in some doubt; see the notes after the results.", "values": {"filled_shells": {"Bi 6s": {"electrons_per_atom": 1.9, "centre_eV": -7.78, "lower_mark_eV": -10.3, "upper_mark_eV": -1.0}, "Bi 6p": {"electrons_per_atom": 1.2, "centre_eV": -4.3, "lower_mark_eV": -7.0, "upper_mark_eV": -1.4}, "P 3p": {"electrons_per_atom": 1.0, "centre_eV": -5.04, "lower_mark_eV": -6.5, "upper_mark_eV": -2.9}, "O 2p": {"electrons_per_atom": 5.0, "centre_eV": -2.86, "lower_mark_eV": -6.6, "upper_mark_eV": -0.7}}, "shares_within_0.3_eV_of_the_valence_band_top_percent": {"O 2p": 82, "Bi 6s": 13, "Bi 6p": 3, "the rest": 2}, "shares_within_0.3_eV_of_the_conduction_band_bottom_percent": {"Bi 6p": 72, "O 2p": 7, "P 3p": 3, "Bi 6s": 1, "the rest": 17}, "shares_of_the_highest_filled_state_percent": {"O 2p": 77, "Bi 6s": 17, "Bi 6p": 4, "the rest": 2}, "shares_of_the_lowest_empty_state_percent": {"Bi 6p": 75, "P 3p": 4, "O 2p": 3, "the rest": 18}}, "structure": {"cell": {"a": 4.729, "b": 7.105, "c": 4.883, "beta": 96.71}, "sites": [["Bi", "2e", 0.1627, 0.25, 0.1398], ["P", "2e", 0.6934, 0.25, 0.6259], ["O", "2e", 0.3676, 0.25, 0.6049], ["O", "2e", 0.764, 0.25, 0.324], ["O", "4f", 0.1741, 0.5801, 0.2094]], "relaxed_in": "r²SCAN", "starting_structure": "a calculated one from the Materials Project"}, "ground_state": {"method": "r²SCAN", "program": "our DFT code", "energy_above_hull_meV_per_atom": 0, "magnetic_order": "none"}, "notes_on_the_results": {"notes": ["The remaining notes are on the crystal's structure and ground state.", "The crystal's relaxation moved far from the starting structure.", "Without spin–orbit coupling, a wide gap in r²SCAN of an oxide of Bi is typically within about 10% of the measured edge of absorption."]}, "run_times": {"this_property": ["Our DFT code, r²SCAN single point with density of states (12 atoms, 120 k-points, 1,152-point k-mesh for the density of states): 18 s on 16 vCPUs (AMD EPYC)."]}}